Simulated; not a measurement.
{"formula": "Pb3BiV3O12", "space_group": "Cc", "property": "relaxed structure and ground state", "method": {"name": "rev-vdW-DF2", "program": "VASP 6.6.1", "in_general": "The crystal is relaxed with density functional theory in VASP, a plane-wave PAW code, using rev-vdW-DF2, a nonlocal van der Waals functional, with spin. DFT starts from a learned potential's guess (PET-MAD or PET-OMat) where that lies near the starting structure, and from the starting structure too where the guess goes far. A few collinear magnetic orders are tried wherever a moment survives, and the relaxation keeps the starting symmetry unless such an order lowers it. All this is at 0 K, for perfectly ordered crystals, without zero-point energy, spin–orbit coupling or a Hubbard U. VASP gives the energies, forces and stresses, and our own optimiser moves the atoms and the cell, with the stress corrected for the finite cutoff.", "caveats": ["Spin–orbit coupling, which is left out, may narrow this gap. In our tests on 266 insulators with bismuth, pooled over methods from PBE and r²SCAN to hybrids and G₀W₀, it took 0.45 eV off the gap in the median, and up to 1.7.", "The real crystal is cubic, with Pb and Bi mixed on one site. This is an ordered model of it."]}, "values": {"volume_Å3_per_atom": 16.61, "density_g_per_cm3": 6.19, "formation_energy_eV_per_atom": -2.051, "band_gap_eV": 2.58, "least_direct_gap_eV": 2.69, "magnetic_order": "none"}, "structure": {"cell": {"a": 10.812, "b": 15.286, "c": 9.358, "beta": 125.29}, "sites": [["Pb", "4a", 0, -0.0012, 0], ["Pb", "4a", 0.0795, 0.4244, 0.3489], ["Pb", "4a", 0.0986, 0.2508, 0.6919], ["Bi", "4a", 0.3348, 0.1663, 0.3481], ["V", "4a", 0.2518, 0.3718, 0.1018], ["V", "4a", 0.3127, 0.0629, 0.9722], ["V", "4a", 0.4423, 0.3104, 0.718], ["O", "4a", 0.0536, 0.1182, 0.1938], ["O", "4a", 0.0678, 0.346, 0.9247], ["O", "4a", 0.1467, 0.08, 0.7736], ["O", "4a", 0.2521, 0.3305, 0.5753], ["O", "4a", 0.258, 0.4049, 0.2799], ["O", "4a", 0.2819, 0.0765, 0.1339], ["O", "4a", 0.3125, 0.4567, 0.0385], ["O", "4a", 0.3622, 0.2791, 0.1589], ["O", "4a", 0.3817, 0.0425, 0.4919], ["O", "4a", 0.4438, 0.1342, 0.9957], ["O", "4a", 0.475, 0.2058, 0.6752], ["O", "4a", 0.4897, 0.3224, 0.9261]], "relaxed_in": "rev-vdW-DF2", "starting_structure": "a calculated one from the Materials Project", "before_relaxation": {"space_group": "Cc", "cell": {"a": 11.003, "b": 15.57, "c": 9.503, "beta": 125.3}, "sites": [["Pb", "4a", 0, 0.0002, 0], ["Pb", "4a", 0.0864, 0.4191, 0.3472], ["Pb", "4a", 0.0964, 0.2487, 0.6815], ["Bi", "4a", 0.3428, 0.1626, 0.3451], ["V", "4a", 0.2538, 0.3735, 0.096], ["V", "4a", 0.3171, 0.0626, 0.9686], ["V", "4a", 0.4443, 0.3114, 0.7163], ["O", "4a", 0.055, 0.116, 0.1949], ["O", "4a", 0.0702, 0.3467, 0.9161], ["O", "4a", 0.1553, 0.0787, 0.7672], ["O", "4a", 0.2532, 0.3279, 0.5711], ["O", "4a", 0.2575, 0.405, 0.2728], ["O", "4a", 0.2792, 0.0784, 0.1244], ["O", "4a", 0.314, 0.4598, 0.0364], ["O", "4a", 0.3662, 0.2824, 0.1552], ["O", "4a", 0.3874, 0.0427, 0.491], ["O", "4a", 0.4486, 0.1339, 0.9962], ["O", "4a", 0.4806, 0.208, 0.675], ["O", "4a", 0.4862, 0.3248, 0.9222]]}}, "notes_on_the_results": {"notes": ["Relaxed Pb₃BiV₃O₁₂: space group Cc, 38 atoms in the primitive cell, 16.61 Å³ per atom, 6.19 g/cm³", "Neighbours: Pb1, Pb2 and Pb3 have 6 O at 2.33 to 2.80 Å. Bi has 6 O (3 at 2.19 to 2.21 and 3 at 2.58 to 2.61 Å). V1, V2 and V3 have 4 O at 1.70 to 1.75 Å [VO₄ tetrahedron, angles 107 to 113°]. O1, O8 and O11 have 1 V at 1.73 Å, 1 Pb at 2.40 to 2.43 Å and 1 Bi at 2.58 to 2.61 Å. O2, O6 and O9 have 1 V at 1.74 to 1.75 Å, 1 Bi at 2.19 to 2.21 Å (V–O–Bi 141 to 143°) and 1 Pb at 2.78 to 2.80 Å. O3 and O5 have 1 V at 1.70 to 1.71 Å and 2 Pb at 2.38 to 2.69 Å. O4, O7, O10 and O12 have 1 V at 1.70 to 1.71 Å and 2 Pb (1 at 2.33 to 2.39 and 1 at 2.68 to 2.77 Å). The shortest Pb–V distance is 3.67 Å and Bi–V 3.68 Å.", "Formation energy: −2.051 eV per atom, from fcc Pb (space group Fm-3m), rhombohedral Bi (space group R-3m), bcc V (space group Im-3m) and O₂ molecules.", "Magnetism: no moments survive from a start with parallel spins.", "Band gap (rev-vdW-DF2): 2.58 eV, indirect, from the zone-boundary point k = (1, 0, −0.5) to a point near k = (0.04, 0, 0.39). The least direct gap is 2.69 eV, at a point near k = (0.01, 1, −0.41). Spin–orbit coupling, which is left out, may narrow this gap. In our tests on 266 insulators with bismuth, pooled over methods from PBE and r²SCAN to hybrids and G₀W₀, it took 0.45 eV off the gap in the median, and up to 1.7. Here k is in the reciprocal axes of the conventional cell."]}, "run_times": {"this_calculation": ["The learned potential PET-OMat, first guess at the structure, which DFT may not use (38 atoms): 11 s on 4 vCPUs (AMD EPYC).", "VASP, rev-vdW-DF2 single point, 2 runs (38 atoms): 3.5 min (8 k-points, spin-polarised, light settings) and 9.2 min (36 k-points) on 32 vCPUs (Intel Xeon).", "The learned potential PET-OMat, finite-difference Hessian to precondition DFT's relaxation (38 atoms): 19 s on 4 vCPUs (AMD EPYC).", "VASP, rev-vdW-DF2 relaxation (38 atoms, 8 k-points, 5 steps): 12 min on 32 vCPUs (Intel Xeon).", "VASP, rev-vdW-DF2 single point with band energies (38 atoms, 3×3×3 k-mesh, bands at 127 k-points): 58 min on 32 vCPUs (AMD EPYC).", "Together these used 44 vCPU-hours."]}}